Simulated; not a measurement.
{"formula": "TaCrCo", "space_group": "Imma", "property": "a calculation that gave no result", "of": {"calculation": "magnetocrystalline anisotropy", "settings": {"functional": "r2SCAN", "self-consistent": false}}, "method": {"name": "magnetocrystalline anisotropy, for the crystal as relaxed in r²SCAN", "program": "dft"}, "notes": ["The remaining notes are on the crystal's structure and ground state.", "r²SCAN puts the magnetic metals Cr, Fe and Co too low in energy beside many of their compounds, so one that has been made can seem unstable, most of all where that element is among its competing phases.", "r²SCAN can give a metal moments that are too large, or that the real one lacks, and can choose the wrong order."], "structure": {"cell": {"a": 4.67, "b": 4.939, "c": 6.898}, "sites": [["Ta", "4e", 0, 0.25, 0.6205], ["Cr", "4c", 0.25, 0.25, 0.25], ["Co", "4a", 0, 0, 0]], "relaxed_in": "r²SCAN", "starting_structure": "a calculated one from the Alexandria database"}, "ground_state": {"method": "r²SCAN", "program": "dft", "energy_above_hull_meV_per_atom": 116, "magnetic_order": "antiferromagnetic"}, "notes_on_the_results": {"notes": ["The anisotropy is not settled, since the spins' response to spin–orbit coupling comes out unstable. An unstable response may be the method's fault, or the calculated collinear order may be no minimum."]}, "run_times": {"this_calculation": ["r²SCAN single point with force-theorem magnetic anisotropy, stopped by an error, 3 runs (6 atoms, 8×8×8 k-mesh, spin-polarised): 49 s to 3.0 min each on 16 vCPUs (Intel Xeon), summing to 5.7 min."]}}